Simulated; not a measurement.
{"formula": "Ag6RuF12", "space_group": "R-3", "property": "phonon spectrum", "method": {"name": "harmonic phonons by finite displacements in r²SCAN", "program": "The DFT code for the forces and phonopy 4.13 for the interpolation, with our own scripts for the force constants and sums", "known_error": "In our tests of r²SCAN on magnetic insulators, mostly with a U, the highest optical frequency at Γ, without any longitudinal shift, was typically 1% from the measured one and at worst 35% (17 crystals), and the entropy, which lacks the spins' part, up to 22% too low (4)."}, "notes": ["The force constants are from frozen waves at 4 distinct wavevectors, on a superlattice that is at least 13 Å across.", "The k-mesh stands for a supercell 40 Å across, and not the 48 or more that we aim at in a metal, to keep within our limits on one calculation's memory and time. The softest waves were calculated again with more k-points.", "The sums over the modes are given whether or not the crystal survives to each temperature, and leave out anharmonicity, thermal expansion and the spins' part.", "An instability between the calculated wavevectors could be missed, as could a weak one to a uniform strain.", "The Debye temperature is that of a Debye spectrum with the same mean frequency, and can lie far from the usual one, which rests on the sound waves.", "Wavevectors q are in the reciprocal axes of the conventional cell. After ≡ comes the shortest equivalent one.", "The remaining notes are on the crystal's structure and ground state.", "r²SCAN can choose the wrong magnetic order, or give one to a crystal that really has none."], "caution": "Some of these results are doubtful; see the notes after them.", "structure": {"cell": {"a": 10.084, "c": 9.777}, "sites": [["Ag", "18f", 0.0348, 0.2475, 0.6466], ["Ru", "3a", 0, 0, 0], ["F", "18f", 0.0159, 0.2261, 0.3943], ["F", "18f", 0.0526, 0.1772, 0.8924]], "relaxed_in": "r²SCAN", "starting_structure": "a calculated one from the Alexandria database"}, "values": {"has_imaginary_modes": false, "highest_frequency_cm-1": 581, "optical_frequencies_at_gamma_cm-1": [52, 53, 53, 53, 62, 62, 63, 64, 64, 74, 74, 74, 81, 81, 93, 95, 110, 111, 111, 128, 128, 141, 141, 144, 159, 159, 171, 197, 197, 198, 198, 216, 216, 217, 222, 222, 224, 225, 247, 255, 277, 288, 288, 314, 314, 349, 349, 388, 507, 507, 530, 566, 572, 572], "frequencies_at_zone_boundary_cm-1": {"q = (0, 1/2, 1)": [18, 33, 36, 39, 43, 48, 49, 56, 61, 63, 67, 72, 73, 76, 83, 84, 89, 90, 96, 98, 107, 119, 125, 132, 144, 145, 152, 155, 156, 157, 178, 182, 199, 200, 209, 212, 216, 222, 226, 228, 236, 240, 258, 274, 287, 289, 310, 314, 358, 372, 376, 495, 501, 526, 569, 580, 581], "q = (1/2, 0, 1/2)": [26, 28, 38, 39, 42, 53, 57, 58, 60, 61, 65, 69, 71, 72, 74, 78, 87, 91, 96, 104, 111, 111, 127, 128, 137, 146, 154, 154, 161, 165, 179, 195, 198, 199, 206, 212, 221, 224, 225, 231, 234, 245, 256, 271, 288, 288, 300, 316, 359, 368, 376, 499, 506, 528, 568, 572, 580], "q = (0, 0, 3/2) ≡ (0, 1, 1/2)": [35, 35, 41, 42, 42, 45, 50, 50, 61, 61, 62, 62, 69, 71, 71, 93, 93, 93, 98, 98, 104, 128, 130, 130, 149, 149, 149, 155, 155, 164, 183, 183, 198, 198, 201, 201, 213, 221, 221, 226, 231, 237, 257, 279, 287, 287, 324, 324, 354, 354, 388, 494, 494, 524, 580, 580, 580]}, "dispersion_cm-1": {"(ζ, 0, 0)": {"ζ = 0": [0, 0, 0, 52, 53, 53, 53, 62, 62, 63, 64, 64, 73, 74, 74, 81, 81, 93, 95, 110, 111, 111, 128, 128, 141, 141, 144, 159, 159, 171, 197, 197, 197, 197, 216, 216, 217, 222, 222, 224, 225, 247, 255, 277, 288, 288, 314, 314, 349, 349, 387, 507, 507, 530, 566, 572, 572], "ζ = 3/4*": [26, 30, 33, 35, 44, 48, 52, 55, 61, 61, 67, 70, 73, 78, 82, 84, 89, 92, 95, 98, 106, 120, 128, 129, 144, 147, 152, 155, 158, 160, 184, 190, 198, 200, 202, 209, 213, 221, 222, 227, 235, 242, 257, 275, 288, 288, 313, 320, 357, 360, 384, 497, 499, 526, 574, 576, 580], "ζ = 3/2": [18, 33, 36, 39, 43, 48, 49, 56, 61, 63, 67, 72, 73, 76, 83, 84, 89, 90, 96, 98, 107, 119, 125, 132, 144, 145, 152, 155, 156, 157, 178, 182, 199, 200, 209, 212, 216, 222, 226, 228, 236, 240, 258, 274, 287, 289, 310, 314, 358, 372, 376, 495, 501, 526, 569, 580, 581]}, "(ζ, ζ, 0)": {"ζ = 0": [0, 0, 0, 52, 53, 53, 53, 62, 62, 63, 64, 64, 73, 74, 74, 81, 81, 93, 95, 110, 111, 111, 128, 128, 141, 141, 144, 159, 159, 171, 197, 197, 197, 197, 216, 216, 217, 222, 222, 224, 225, 247, 255, 277, 288, 288, 314, 314, 349, 349, 387, 507, 507, 530, 566, 572, 572], "ζ = 1/3*": [19, 24, 36, 37, 47, 50, 53, 57, 60, 64, 67, 72, 74, 76, 78, 83, 87, 91, 93, 100, 107, 121, 124, 130, 141, 144, 151, 154, 158, 163, 179, 186, 199, 201, 205, 216, 217, 221, 226, 232, 234, 242, 257, 273, 288, 289, 306, 313, 365, 368, 374, 498, 502, 527, 569, 578, 579], "ζ = 1/2": [18, 33, 36, 39, 43, 48, 49, 56, 61, 63, 67, 72, 73, 76, 83, 84, 89, 90, 96, 98, 107, 119, 125, 132, 144, 145, 152, 155, 156, 157, 178, 182, 199, 200, 209, 212, 216, 222, 226, 228, 236, 240, 258, 274, 287, 289, 310, 314, 358, 372, 376, 495, 501, 526, 569, 580, 581]}, "(0, 0, ζ)": {"ζ = 0": [0, 0, 0, 52, 53, 53, 53, 62, 62, 63, 64, 64, 73, 74, 74, 81, 81, 93, 95, 110, 111, 111, 128, 128, 141, 141, 144, 159, 159, 171, 197, 197, 197, 197, 216, 216, 217, 222, 222, 224, 225, 247, 255, 277, 288, 288, 314, 314, 349, 349, 387, 507, 507, 530, 566, 572, 572], "ζ = 3/4*": [18, 18, 39, 44, 46, 46, 54, 54, 57, 63, 63, 68, 78, 78, 79, 88, 89, 89, 95, 104, 104, 119, 126, 126, 144, 144, 151, 157, 157, 165, 195, 195, 198, 198, 204, 204, 208, 222, 222, 224, 230, 247, 256, 275, 287, 287, 320, 320, 352, 352, 388, 500, 500, 526, 573, 576, 576], "ζ = 3/2": [35, 35, 41, 42, 42, 45, 50, 50, 61, 61, 62, 62, 69, 71, 71, 93, 93, 93, 98, 98, 104, 128, 130, 130, 149, 149, 149, 155, 155, 164, 183, 183, 198, 198, 201, 201, 213, 221, 221, 226, 231, 237, 257, 279, 287, 287, 324, 324, 354, 354, 388, 494, 494, 524, 580, 580, 580]}}, "density_of_states": {"bin_width_cm-1": 40, "percent_of_modes": [6, 20, 12, 13, 8, 14, 5, 7, 2, 3, 0, 0, 4, 2, 5]}, "mean_frequency_cm-1": 198, "mean_frequency_by_element_cm-1": {"Ag": 97, "Ru": 271, "F": 243}, "debye_temperature_of_the_mean_frequency_K": 380, "widest_gap_cm-1": 106, "branch_groups": [{"branches": 43, "range_cm-1": [0, 258], "kinetic_energy_percent": {"F": 57, "Ag": 39}}, {"branches": 1, "range_cm-1": [271, 279], "kinetic_energy_percent": {"F": 76, "Ag": 23}}, {"branches": 2, "range_cm-1": [287, 289], "kinetic_energy_percent": {"F": 77, "Ru": 22}}, {"branches": 2, "range_cm-1": [300, 324], "kinetic_energy_percent": {"F": 81, "Ag": 19}}, {"branches": 3, "range_cm-1": [349, 388], "kinetic_energy_percent": {"F": 83, "Ag": 17}}, {"branches": 2, "range_cm-1": [494, 507], "kinetic_energy_percent": {"F": 100}}, {"branches": 1, "range_cm-1": [524, 530], "kinetic_energy_percent": {"F": 100}}, {"branches": 3, "range_cm-1": [566, 581], "kinetic_energy_percent": {"F": 69, "Ru": 31}}], "zero_point_energy_meV_per_atom": 36.9, "vibrational_free_energy_meV_per_atom": {"50 K": 36, "100 K": 31, "200 K": 9, "298 K": -22, "600 K": -160, "1000 K": -400}, "vibrational_entropy_J_per_K_mol_atoms": {"50 K": 5.9, "100 K": 14.0, "200 K": 26.3, "298 K": 34.9, "600 K": 51.3, "1000 K": 63.8}, "isochoric_heat_capacity_J_per_K_mol_atoms": {"50 K": 8.5, "100 K": 14.8, "200 K": 20.4, "298 K": 22.5, "600 K": 24.2, "1000 K": 24.7}, "isochoric_specific_heat_at_298_K_J_per_g_K": 0.438, "mean_on_site_force_constant_N_per_m": {"Ag": 94, "Ru": 725, "F": 90}, "rms_displacement_along_one_axis_at_298_K_Å": null, "rms_displacement_along_one_axis_at_0_K_Å": {"Ag": 0.05, "Ru": 0.041, "F": 0.077}, "rms_displacement_by_axis_at_298_K_Å": null}, "ground_state": {"method": "r²SCAN", "program": "dft", "energy_above_hull_meV_per_atom": 12, "magnetic_order": "antiferromagnetic"}, "notes_on_the_results": {"notes": ["With so small a gap the electrons are smeared by 0.15 eV, as a metal's are, which can put some of them across it.", "The band gap in r²SCAN is too small for Born charges, so the LO–TO splitting is left out near Γ, and the top of each band of modes may be too low. So may the highest frequency, and any gap between the bands may be too wide or not be real.", "The zone's boundary is listed only where a wave doubles the cell. The softest mode there has 71% of its kinetic energy on Ag and 29% on F.", "In the interpolation, a few waves near zero frequency give 18% of the atoms' mass-weighted mean square displacement when warm. So the displacements at 298 K are unsettled and may be far off, and those at 0 K and the sums at 50 to 200 K are less sure than the rest.", "The forces are those of its calculated antiferromagnetic order at 0 K.", "The dispersion's lines are in the reciprocal axes of the conventional cell, and run from Γ up to the wave that doubles the primitive cell. A point with * is interpolated, which is least sure for the lowest branches, and can make a real mode imaginary. Here the interpolation may well make the lowest modes too soft. Without the LO–TO splitting, its longitudinal modes may be too low at ζ = 0, and any interpolated point is less sure.", "The remaining notes are on the crystal's structure and ground state.", "Without a U, the gap in r²SCAN of a compound with moments on an open d shell can be several times too narrow.", "The ground state leaves out spin–orbit coupling, which is strong on Ru, and can change or remove the moments, and with them the order and any gap."]}, "run_times": {"this_property": ["r²SCAN single point, 93 runs (spin-polarised): from 56 s (38 atoms, 80 k-points) to 7.6 min (76 atoms, 40 k-points) on 16 vCPUs (AMD EPYC), summing to 7.7 h.", "r²SCAN single point, 30 runs (76 atoms, 108 k-points, spin-polarised): 6.2 to 11 min each on 32 vCPUs (AMD EPYC), summing to 4.4 h.", "phonopy, phonon spectrum and thermal properties from given force constants (19 atoms): 2 s on 4 vCPUs (Intel Xeon).", "phonopy, phonon density of states from given force constants (19 atoms): 1 s on 4 vCPUs (Intel Xeon).", "phonopy, phonon dispersion from given force constants (19 atoms): 1 s on 4 vCPUs (Intel Xeon).", "Together these used 264 vCPU-hours."]}}